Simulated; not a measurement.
{"formula": "FePO4", "space_group": "P-1", "property": "Bader charges", "method": {"name": "r²SCAN+U (U = 2.5 eV on Fe), with Bader's analysis of the density", "program": "our DFT code", "known_error": "In our tests on over 100 crystals, our DFT code's and VASP's mean charges of an element differed by 0.01 e in the median, and by about 0.3 e at most, in perchlorates, where our DFT code's match a calculation with all the electrons."}, "notes": ["A Bader charge is not an oxidation state: in a salt it's usually smaller, and in an alloy it also counts how the atoms share the space.", "Our own script averages the atoms' charges, and gives any maximum of the density on a bond between two like atoms of a non-metal or metalloid to those atoms.", "The remaining notes are on the crystal's structure and ground state.", "In our tests on oxides, the gap in r²SCAN with a U missed measured ones by 0.5 eV on average, and was about as often too wide as too narrow.", "r²SCAN+U can choose the wrong magnetic order, or give one to a crystal that really has none."], "values": {"mean_charges_e": {"Fe": 2.01, "P": 3.89, "O": -1.48}, "mean_basin_volumes_Å3": {"Fe": 8.8, "P": 2.8, "O": 15.8}}, "structure": {"cell": {"a": 5.271, "b": 5.309, "c": 6.329, "alpha": 73.98, "beta": 86.1, "gamma": 66.71}, "sites": [["Fe", "2i", 0.1967, 0.252, 0.2074], ["P", "2i", 0.1732, 0.1265, 0.7316], ["O", "2i", 0.0736, 0.9534, 0.276], ["O", "2i", 0.0894, 0.352, 0.8683], ["O", "2i", 0.2457, 0.2597, 0.5031], ["O", "2i", 0.4222, 0.8663, 0.8543]], "relaxed_in": "r²SCAN+U (U = 2.5 eV on Fe)", "starting_structure": "a calculated one from the Alexandria database"}, "ground_state": {"method": "r²SCAN+U", "program": "our DFT code", "energy_above_hull_meV_per_atom": 0, "magnetic_order": "antiferromagnetic"}, "notes_on_the_results": {"notes": ["The basins leave out 4% of the cell, where the density is under 0.001 electrons per bohr³."]}, "run_times": {"this_property": ["Our DFT code, r²SCAN+U single point with Bader charges (24 atoms, 126 k-points, spin-polarised): 38 s on 16 vCPUs (Intel Xeon)."]}}